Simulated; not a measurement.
{"formula": "CsEuCr2O8", "space_group": "P-3m1", "property": "Mössbauer parameters", "of": {"nucleus": "151Eu"}, "method": {"name": "r²SCAN", "program": "dft", "known_error": "In our tests its isomer shifts missed 26 measured ones by 1.3 mm/s on average, of a range of 14."}, "notes": ["The parameters are for atoms at rest. Velocities are for the γ ray of 21.54 keV. The coupling is eQVzz, for the ground level's tabulated quadrupole moment Q of +903 mb (Stone, IAEA, INDC(NDS)-0833, 2021).", "The isomer shift is against EuF₃, from the density at the nucleus by a straight line that is fitted to the measured shifts of 26 sites. It spreads the shifts of Eu(II) about half as widely again as they are measured. For Eu(III) it has held only in oxides and a fluoride. Beside Cl and Br, r²SCAN left that ion partly divalent, and its shift 4 mm/s too low. We haven't compared this nucleus's calculated couplings with measured ones.", "Spin–orbit coupling is left out, which can move the gradients at and beside Eu. In our tests it moved some heavy elements' by next to nothing, and Bi's in Bi₂Se₃ by over half.", "The gradients are those of the magnetic state, whose order, uneven filling of the orbitals or slight distortion can give a site a gradient or an asymmetry that the structure's symmetry forbids.", "The line was fitted to shifts from −13.6 to +0.8 mm/s, so one outside that range may be further off.", "The remaining notes are on the crystal's structure and ground state.", "r²SCAN puts Eu's filled 4f levels too high, which narrows the gap of a compound of divalent Eu or closes it, and its volume can be 5% too small. It also binds trivalent Eu too weakly, by about 0.6 eV for each Eu atom beyond its usual error, in our test against measurement.", "Beside the open 4f shell of trivalent Ce, Eu or Yb, the gap in r²SCAN usually opens at the 4f levels, and was 4 to 8 times too narrow in our tests on five oxides.", "r²SCAN can choose the wrong magnetic order, or give one to a crystal that really has none."], "caution": "The crystal's structure or ground state is in some doubt; see the notes after the results.", "values": {"sites": {"Eu": {"isomer_shift_mm_per_s": 1.8, "quadrupole_coupling_mm_per_s": null}}}, "structure": {"cell": {"a": 5.829, "c": 8.259}, "sites": [["Cs", "1a", 0, 0, 0], ["Eu", "1b", 0, 0, 0.5], ["Cr", "2d", "1/3", "2/3", 0.2635], ["O", "2d", "1/3", "2/3", 0.0702], ["O", "6i", 0.1786, 0.8214, 0.3287]], "relaxed_in": "r²SCAN", "starting_structure": "a guess, made by putting other elements into another crystal's structure, and relaxing or resizing it with learned potentials"}, "ground_state": {"method": "r²SCAN", "program": "dft", "energy_above_hull_meV_per_atom": 0, "magnetic_order": "ferromagnetic", "kind_of_order_is_decided_in_this_method": false}, "notes_on_the_results": {"notes": ["At Eu the calculation gives a quadrupole coupling eQVzz of −9.96 mm/s, from Vzz = −7.92 along c and η = 0, with Vzz in 10²¹ V/m².", "No quadrupole coupling is given as a value, since the f shell isn't half full, and this calculation can't be relied on for which of its orbitals are filled.", "No hyperfine field is given, since in our tests at Eu and Gd its contact part was 3 to 8 times the whole measured field.", "The remaining notes are on the crystal's structure and ground state.", "Its Eu has a moment of about 6 μB, which marks it as trivalent, or nearly so. The real trivalent ion has no moment in its ground state, since its orbital moment, which is left out here, cancels its spin. r²SCAN also puts its one empty majority-spin 4f level at or just above the Fermi level, which closes any real gap or makes it far too narrow.", "The magnetic order is undecided, since the lowest states are too close to rank with confidence."]}, "run_times": {"this_property": ["r²SCAN single point with electric field gradients (12 atoms, 288 k-points, spin-polarised): 30 s on 16 vCPUs (Intel Xeon)."]}}